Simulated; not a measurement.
{"series": "Ions by the loss of Cl from GaClIₙ, in the gas", "what_changes": "the number of I ligands, n", "about": "These values are gathered from the members' own records, and the series may have further members that aren't given here. A pair of members is compared in the methods that have both. The methods disagree on it if two put it in opposite orders, each by more than any stated margin, and it's otherwise too close to tell if one is within that margin. Signs are counted likewise. A percentage is null where the mean size is within the margin. Agreement between methods doesn't show that they're right.", "quantities": [{"quantity": "the threshold at 0 K of dissociative attachment, with the electron on what is lost, in eV", "methods_and_checks": ["A threshold is the least energy that an electron has to bring for the parts at rest, with no barrier or resonance calculated, and a negative one means that the step gives out energy. Single points in PySCF, in a triple-zeta basis with diffuse functions (quadruple zeta for CCSD(T)), on ωB97X-D3(BJ) structures, with a shared spin–orbit shift and, unless the value is vertical, zero-point energy. A member may never have been made. Each ion has the lowest form that any start reached. Other isomers weren't searched for, and may lie lower. Thresholds of attachment aren't checked against measurements."], "members": [{"member": "e⁻ + GaCl → Ga + Cl⁻", "ωB97M-V": 1.17, "PBE0-D3(BJ)": 1.21, "r²SCAN-D4": 1.23, "B2GP-PLYP-D3(BJ)": 1.23, "CCSD(T)": 1.19}, {"member": "e⁻ + GaClI → GaI + Cl⁻", "ωB97M-V": -1.42, "PBE0-D3(BJ)": -1.24, "r²SCAN-D4": -1.16, "B2GP-PLYP-D3(BJ)": -1.33, "CCSD(T)": -1.39}, {"member": "e⁻ + GaClI2 → GaI2 + Cl⁻", "ωB97M-V": 0.38, "PBE0-D3(BJ)": 0.39, "r²SCAN-D4": 0.35, "B2GP-PLYP-D3(BJ)": 0.43, "CCSD(T)": 0.48}], "agreement": {"margin": 0.05, "all methods": {"on_each_member's_sign": {"agree": 3, "disagree": 0}, "on_each_pair's_order": {"agree": 3, "disagree": 0}}, "PBE0-D3(BJ) against ωB97M-V": {"on_each_member's_sign": {"agree": 3, "disagree": 0}, "on_each_pair's_order": {"agree": 3, "disagree": 0}, "mean_difference": 0.0767, "mean_absolute_difference_as_percent_of_the_mean_size": 7.7, "mean_absolute_difference_in_changes_between_members_as_percent_of_their_mean_size": 6.6}, "r²SCAN-D4 against ωB97M-V": {"on_each_member's_sign": {"agree": 3, "disagree": 0}, "on_each_pair's_order": {"agree": 3, "disagree": 0}, "mean_difference": 0.0967, "mean_absolute_difference_as_percent_of_the_mean_size": 11.8, "mean_absolute_difference_in_changes_between_members_as_percent_of_their_mean_size": 11.2}, "B2GP-PLYP-D3(BJ) against ωB97M-V": {"on_each_member's_sign": {"agree": 3, "disagree": 0}, "on_each_pair's_order": {"agree": 3, "disagree": 0}, "mean_difference": 0.0667, "mean_absolute_difference_as_percent_of_the_mean_size": 6.7, "mean_absolute_difference_in_changes_between_members_as_percent_of_their_mean_size": 1.5}, "CCSD(T) against ωB97M-V": {"on_each_member's_sign": {"agree": 3, "disagree": 0}, "on_each_pair's_order": {"agree": 3, "disagree": 0}, "mean_difference": 0.05, "mean_absolute_difference_as_percent_of_the_mean_size": 5.1, "mean_absolute_difference_in_changes_between_members_as_percent_of_their_mean_size": 3.1}}}, {"quantity": "the threshold at 0 K of dissociative ionisation, in eV", "methods_and_checks": ["A threshold is the least energy that an electron has to bring for the parts at rest, with no barrier or resonance calculated, and a negative one means that the step gives out energy. Single points in PySCF, in a triple-zeta basis with diffuse functions (quadruple zeta for CCSD(T)), on ωB97X-D3(BJ) structures, with a shared spin–orbit shift and, unless the value is vertical, zero-point energy. A member may never have been made. Each ion has the lowest form that any start reached. Other isomers weren't searched for, and may lie lower. The check that follows covers only the members that are marked as within it. On 16 measured thresholds of dissociative ionisation (of halomethanes, three hydrides and three carbonyls), ωB97M-V is off by a mean of 0.25 eV (2.1%), which passes the limit of 3% that was set beforehand, as do its trends."], "members": [{"member": "e⁻ + GaCl → Ga⁺ + Cl + 2 e⁻", "ωB97M-V": 10.67, "PBE0-D3(BJ)": 10.77, "r²SCAN-D4": 10.96, "B2GP-PLYP-D3(BJ)": 10.69, "CCSD(T)": 10.69}, {"member": "e⁻ + GaClI → GaI⁺ + Cl + 2 e⁻", "ωB97M-V": 11.24, "PBE0-D3(BJ)": 11.3, "r²SCAN-D4": 11.46, "B2GP-PLYP-D3(BJ)": 11.2, "CCSD(T)": 11.23}, {"member": "e⁻ + GaClI2 → GaI2⁺ + Cl + 2 e⁻", "ωB97M-V": 11.38, "PBE0-D3(BJ)": 11.34, "r²SCAN-D4": 11.42, "B2GP-PLYP-D3(BJ)": 11.26, "CCSD(T)": 11.33}], "agreement": {"margin": 0.05, "all methods": {"on_each_member's_sign": {"agree": 3, "disagree": 0}, "on_each_pair's_order": {"agree": 2, "disagree": 0, "too_close_to_tell": 1}}, "PBE0-D3(BJ) against ωB97M-V": {"on_each_member's_sign": {"agree": 3, "disagree": 0}, "on_each_pair's_order": {"agree": 2, "disagree": 0, "too_close_to_tell": 1}, "mean_difference": 0.04, "mean_absolute_difference_as_percent_of_the_mean_size": 0.6, "mean_absolute_difference_in_changes_between_members_as_percent_of_their_mean_size": 19.7}, "r²SCAN-D4 against ωB97M-V": {"on_each_member's_sign": {"agree": 3, "disagree": 0}, "on_each_pair's_order": {"agree": 2, "disagree": 0, "too_close_to_tell": 1}, "mean_difference": 0.183, "mean_absolute_difference_as_percent_of_the_mean_size": 1.7, "mean_absolute_difference_in_changes_between_members_as_percent_of_their_mean_size": 35.2}, "B2GP-PLYP-D3(BJ) against ωB97M-V": {"on_each_member's_sign": {"agree": 3, "disagree": 0}, "on_each_pair's_order": {"agree": 3, "disagree": 0}, "mean_difference": -0.0467, "mean_absolute_difference_as_percent_of_the_mean_size": 0.5, "mean_absolute_difference_in_changes_between_members_as_percent_of_their_mean_size": 19.7}, "CCSD(T) against ωB97M-V": {"on_each_member's_sign": {"agree": 3, "disagree": 0}, "on_each_pair's_order": {"agree": 3, "disagree": 0}, "mean_difference": -0.0133, "mean_absolute_difference_as_percent_of_the_mean_size": 0.2, "mean_absolute_difference_in_changes_between_members_as_percent_of_their_mean_size": 9.9}}}, {"quantity": "the threshold at 0 K of dissociative attachment, with the electron on what remains, in eV", "methods_and_checks": ["A threshold is the least energy that an electron has to bring for the parts at rest, with no barrier or resonance calculated, and a negative one means that the step gives out energy. Single points in PySCF, in a triple-zeta basis with diffuse functions (quadruple zeta for CCSD(T)), on ωB97X-D3(BJ) structures, with a shared spin–orbit shift and, unless the value is vertical, zero-point energy. A member may never have been made. Each ion has the lowest form that any start reached. Other isomers weren't searched for, and may lie lower. Thresholds of attachment aren't checked against measurements."], "members": [{"member": "e⁻ + GaCl → Ga⁻ + Cl", "note": "One determinant may give only part of the spin–orbit lowering of the free Ga⁻, so thresholds that produce it may be too high.", "ωB97M-V": 4.58, "PBE0-D3(BJ)": 4.4, "r²SCAN-D4": 4.38, "B2GP-PLYP-D3(BJ)": 4.57, "CCSD(T)": 4.46}, {"member": "e⁻ + GaClI → GaI⁻ + Cl", "ωB97M-V": 1.68, "PBE0-D3(BJ)": 1.72, "r²SCAN-D4": 1.8, "B2GP-PLYP-D3(BJ)": 1.72, "CCSD(T)": 1.63}, {"member": "e⁻ + GaClI2 → GaI2⁻ + Cl", "ωB97M-V": 0.75, "PBE0-D3(BJ)": 0.83, "r²SCAN-D4": 0.9, "B2GP-PLYP-D3(BJ)": 0.86, "CCSD(T)": 0.81}], "agreement": {"margin": 0.05, "all methods": {"on_each_member's_sign": {"agree": 3, "disagree": 0}, "on_each_pair's_order": {"agree": 3, "disagree": 0}}, "PBE0-D3(BJ) against ωB97M-V": {"on_each_member's_sign": {"agree": 3, "disagree": 0}, "on_each_pair's_order": {"agree": 3, "disagree": 0}, "mean_difference": -0.02, "mean_absolute_difference_as_percent_of_the_mean_size": 4.3, "mean_absolute_difference_in_changes_between_members_as_percent_of_their_mean_size": 6.8}, "r²SCAN-D4 against ωB97M-V": {"on_each_member's_sign": {"agree": 3, "disagree": 0}, "on_each_pair's_order": {"agree": 3, "disagree": 0}, "mean_difference": 0.0233, "mean_absolute_difference_as_percent_of_the_mean_size": 6.7, "mean_absolute_difference_in_changes_between_members_as_percent_of_their_mean_size": 9.1}, "B2GP-PLYP-D3(BJ) against ωB97M-V": {"on_each_member's_sign": {"agree": 3, "disagree": 0}, "on_each_pair's_order": {"agree": 3, "disagree": 0}, "mean_difference": 0.0467, "mean_absolute_difference_as_percent_of_the_mean_size": 2.3, "mean_absolute_difference_in_changes_between_members_as_percent_of_their_mean_size": 3.1}, "CCSD(T) against ωB97M-V": {"on_each_member's_sign": {"agree": 3, "disagree": 0}, "on_each_pair's_order": {"agree": 3, "disagree": 0}, "mean_difference": -0.0367, "mean_absolute_difference_as_percent_of_the_mean_size": 3.3, "mean_absolute_difference_in_changes_between_members_as_percent_of_their_mean_size": 4.7}}}]}